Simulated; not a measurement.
{"formula": "Hf3SnO8", "space_group": "P2", "property": "Seebeck coefficient against doping and temperature", "of": {"carriers": "electrons"}, "method": {"name": "Boltzmann equation at a constant relaxation time, on r²SCAN's bands with spin–orbit coupling", "program": "The DFT code and BoltzTraP2 26.3.1"}, "notes": ["BoltzTraP2 interpolated the bands from 256 k-points that symmetry leaves distinct, and misses further points near the edges by about 1 meV.", "Each mass is that of one parabolic band with as many electrons and the same conductivity or Seebeck coefficient.", "The values without an axis are for grains of all orientations side by side. In so low a symmetry the axes are the conductivity's principal ones, which are found anew at each doping and temperature.", "While one sign of carrier conducts, the coefficient depends on how the relaxation time changes with energy, and not on its length. The second set of values has scattering in proportion to the density of states, which in doped crystals missed measurements by more, nearly always falling short, and sometimes had the wrong sign.", "Doping only moves the Fermi level in the static crystal's bands, which is crude at 10²¹ per cm³. Phonon drag and polarons are left out, and whether the crystal can be so doped or so heated isn't calculated.", "The remaining notes are on the crystal's structure and ground state.", "The gap in r²SCAN is typically 20 to 30% too narrow, by our tests."], "caution": "Some of these results are doubtful; see the notes after them.", "values": {"net_doping_per_cm3": [1e+18, 1e+19, 1e+20, 1e+21], "seebeck_coefficient_microvolt_per_K": {"300 K": [-514, -318, -139, -45], "600 K": [-609, -412, -222, -86], "900 K": [-671, -473, -280, -120]}, "seebeck_coefficient_with_scattering_by_density_of_states_microvolt_per_K": {"300 K": [-462, -268, -98, -1], "600 K": [-549, -352, -163, -25], "900 K": [-601, -403, -210, -53]}, "seebeck_coefficient_by_axis_microvolt_per_K": {"best conducting": {"300 K": [-516, -319, -141, -45], "600 K": [-610, -412, -223, -90], "900 K": [-672, -474, -281, -128]}, "second": {"300 K": [-512, -316, -138, -45], "600 K": [-607, -410, -220, -80], "900 K": [-664, -467, -273, -107]}, "third": {"300 K": [-513, -317, -138, -45], "600 K": [-611, -414, -224, -91], "900 K": [-681, -483, -290, -130]}}, "conductivity_over_relaxation_time_1e18_per_ohm_m_s": {"300 K": [0.024, 0.24, 2.4, 19], "600 K": [0.023, 0.23, 2.2, 18], "900 K": [0.021, 0.21, 2.0, 17]}, "conductivity_over_relaxation_time_by_axis_1e18_per_ohm_m_s": {"best conducting": {"300 K": [0.029, 0.29, 2.9, 24], "600 K": [0.028, 0.27, 2.7, 23], "900 K": [0.025, 0.25, 2.5, 22]}, "second": {"300 K": [0.029, 0.29, 2.8, 22], "600 K": [0.027, 0.27, 2.6, 21], "900 K": [0.024, 0.24, 2.3, 19]}, "third": {"300 K": [0.015, 0.14, 1.4, 10], "600 K": [0.014, 0.13, 1.3, 11], "900 K": [0.013, 0.13, 1.2, 10]}}, "fermi_level_above_the_conduction_band_bottom_eV": {"300 K": [-0.09, -0.03, 0.06, 0.26], "600 K": [-0.24, -0.12, 0.02, 0.24], "900 K": [-0.41, -0.23, -0.04, 0.22]}, "conductivity_mass_in_electron_masses": {"300 K": [1.2, 1.2, 1.2, 1.5], "600 K": [1.2, 1.2, 1.3, 1.6], "900 K": [1.4, 1.4, 1.4, 1.7]}, "seebeck_mass_in_electron_masses": {"300 K": [1.2, 1.2, 1.2, 1.5], "600 K": [1.2, 1.2, 1.2, 1.5], "900 K": [1.3, 1.3, 1.3, 1.5]}, "highest_power_factor_over_relaxation_time_1e10_W_per_m_K2_s": {"300 K": 4.6, "600 K": 14, "900 K": 25}, "doping_at_that_power_factor_per_cm3": {"300 K": 1e+20, "600 K": 7e+20, "900 K": 8e+20}, "seebeck_coefficient_at_that_power_factor_microvolt_per_K": {"300 K": -137, "600 K": -98, "900 K": -131}, "with_a_coefficient_of_at_least_100_microvolt_per_K": {"highest_power_factor_over_relaxation_time_1e10_W_per_m_K2_s": {"600 K": 14}, "doping_at_that_power_factor_per_cm3": {"600 K": 7e+20}, "seebeck_coefficient_at_that_power_factor_microvolt_per_K": {"600 K": -102}}, "gap_of_these_bands_eV": 4.41}, "structure": {"cell": {"a": 4.882, "b": 5.728, "c": 5.217, "beta": 90.51}, "sites": [["Hf", "1a", 0, 0, 0], ["Hf", "1b", 0, 0.6424, 0.5], ["Hf", "1c", 0.5, 0.4998, 0], ["Sn", "1d", 0.5, 0.1474, 0.5], ["O", "2e", 0.2208, 0.7115, 0.83], ["O", "2e", 0.231, 0.9239, 0.329], ["O", "2e", 0.2729, 0.4225, 0.3251], ["O", "2e", 0.2752, 0.2105, 0.8249]], "relaxed_in": "r²SCAN", "starting_structure": "a calculated one from the Materials Project"}, "ground_state": {"method": "r²SCAN", "program": "dft", "energy_above_hull_meV_per_atom": 34, "magnetic_order": "none"}, "notes_on_the_results": {"notes": ["The bands have a gap of 4.41 eV, against a gap of 4.41 eV without spin–orbit coupling.", "Within 0.3 eV of their bottom, the conduction bands have minima at the zone-boundary point k = (0, 0, 0.5) (one valley) and at Γ (one valley, 0.25 eV higher). Here k is in the reciprocal axes of the conventional cell. Valleys with a barrier of under 15 meV between them count as one.", "The highest power factor is sought among the dopings of 10¹⁷ to 10²¹ per cm³ that give the coefficient the carriers' own sign, and leave the Fermi level within 0.5 eV of the gap. At 600 K its coefficient is under 100 μV/K in size, so the carriers' own conduction of heat would leave a poor thermoelectric."], "on_the_method": {"known_error": "In our only tests with gaps over 1 eV in r²SCAN, on three oxides and TiCoSb, whose gaps reach 2.2 eV, it fell short of all 14 measured coefficients, typically by a third."}}, "run_times": {"this_property": ["r²SCAN+SOC single point with band energies, 3 runs (12 atoms, 72 k-points): from 15 s (bands at 5 k-points) to 60 s (bands at 205 k-points) on 16 vCPUs (AMD EPYC), summing to 1.9 min.", "BoltzTraP2, band interpolation and Boltzmann transport (12 atoms, 22 bands, 256 irreducible k-points): 13 s on 4 vCPUs (AMD EPYC).", "BoltzTraP2, band interpolation and search for valleys (12 atoms, 22 bands, 256 irreducible k-points): 5 s on 4 vCPUs (AMD EPYC).", "Together these used 31 vCPU-minutes."]}}